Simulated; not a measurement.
{"material": "Pm-3m SrTiO₃(110), distorted by relaxation, on Im-3m Ta(110)", "what": "A dielectric film's permittivity, and the inverse capacitance of its ideal interface, calculated in r²SCAN+rVV10", "check_against_measurements": "The interface capacitance from this method failed its check against measurements, so it is only an ideal, abrupt interface's and shouldn't be taken for a real device's. On six measured capacitors it did worse than guessing, being about 60 m²/F too low for two of amorphous Al₂O₃, for which sapphire stood in, and from 7 too low to 9 too high for the others. The permittivities were far better than guessing, but also missed the bars that were set beforehand: the static one through a few crystals with soft modes, and the electronic one narrowly.", "cell": {"method": "Both lattices are from r²SCAN+rVV10 in VASP, and the electrode is strained to fit the film. This is the pair's smallest fit, whose faces needn't be those that would grow. The learned potential PET-MAD, with D3's dispersion, relaxed 32 placings and chose the endings and how the two lie. r²SCAN+rVV10 in our DFT code then relaxed the stack to 0.01 eV/Å, within any symmetry that it nearly had, and with the electrode's last 3 Å held where that potential left it. The DFT runs have no spin. It wasn't searched for unstable modes, and nothing tests whether the two would react.", "film": {"bulk_lattice_lengths_A": [3.902, 3.902, 3.902], "atoms": 80, "thickness_between_outer_atoms_A": 21.8, "plane_at_the_interface_before_relaxing": "2 O"}, "electrode": {"bulk_lattice_lengths_A": [3.294, 3.294, 3.294], "atoms": 30, "thickness_between_outer_atoms_A": 9.7, "plane_at_the_interface_before_relaxing": "6 Ta", "strain_in_the_plane": "−3.3% and −3.3%"}, "shortest_distance_across": "2.09 Å, from the electrode's Ta to the film's O"}, "warnings": ["Some of these results are doubtful; see the notes after them."], "with_frozen_ions": {"method": "r²SCAN+rVV10, with electrons and then holes drawn in by a charged sheet over the film. The ions are frozen.", "program": "our DFT code", "no_value": "The gate changed the filling of the film's own levels by more than our limit, which is 2% of the added carriers, with both electrons and holes. That says nothing of a real stack's leakage, since this functional's gaps are too narrow and the levels may belong to the film's cut faces."}, "bulk_crystal": {"method": "The dielectric response of the film's bulk crystal in r²SCAN+rVV10, along the film's normal, at 0 K and in a fixed cell", "program": "our DFT code", "known_error": "Against measurements, the electronic value was 5% too high on average (41 crystals). The static one was a median of 5% off (43), but up to 60% too high where a mode is soft, and over three times too high in rutile.", "why_null": "The crystal has an unstable mode at 0 K, and so no static permittivity.", "pressure_at_this_lattice_GPa": -0.8, "static_permittivity": null, "electronic_permittivity": 5.65}, "structure": {"about": "As relaxed above. The first 80 atoms are the film's.", "cell_in_the_plane_A": [[0.0, 5.518], [-7.804, 0.0]], "symbols": "O Sr Ti O O O Sr Ti O O O Sr Ti O O O Sr Ti O O O Sr Ti O O O Sr Ti O O O Sr Ti O O O Sr Ti O O O Sr Ti O O O Sr Ti O O O Sr Ti O O O Sr Ti O O O Sr Ti O O O Sr Ti O O O Sr Ti O O O Sr Ti O O Ta Ta Ta Ta Ta Ta Ta Ta Ta Ta Ta Ta Ta Ta Ta Ta Ta Ta Ta Ta Ta Ta Ta Ta Ta Ta Ta Ta Ta Ta", "positions_A": "-2.03 1.66 38.70; -3.98 2.83 37.68; -2.02 0.26 37.65; -3.98 5.39 37.74; -2.03 3.94 36.46; -2.00 1.19 36.09; -3.98 0.06 34.88; -2.03 2.87 34.94; -3.98 2.72 34.95; -2.03 1.49 33.42; -2.07 4.25 33.65; -3.98 2.82 32.18; -2.03 0.08 32.16; -3.98 0.03 32.11; -2.02 4.07 30.85; -1.97 1.31 30.68; -3.98 0.04 29.42; -2.03 2.80 29.43; -3.98 2.74 29.43; -2.04 1.47 27.92; -2.09 4.22 28.07; -3.98 2.80 26.69; -2.03 0.03 26.68; -3.98 0.05 26.56; -2.00 4.10 25.29; -1.96 1.33 25.15; -3.98 0.02 23.95; -2.03 2.77 23.94; -3.98 2.75 23.92; -2.07 1.51 22.34; -2.11 4.24 22.51; -3.98 2.81 21.21; -2.01 5.53 21.19; -3.97 0.06 20.97; -1.89 4.11 19.71; -1.85 1.34 19.48; -4.00 5.54 18.53; -2.05 2.79 18.37; -3.97 2.70 18.51; -2.31 4.53 16.95; -5.93 1.66 38.70; -7.88 2.83 37.67; -5.94 0.27 37.65; -7.88 5.36 37.78; -5.93 3.94 36.46; -5.96 1.19 36.10; -7.88 0.05 34.86; -5.93 2.87 34.94; -0.08 2.77 34.89; -5.92 1.48 33.42; -5.89 4.24 33.64; -0.08 2.81 32.17; -5.93 0.08 32.16; -0.08 -0.03 32.19; -5.94 4.08 30.84; -5.99 1.32 30.69; -0.08 0.02 29.41; -5.93 2.80 29.42; -0.08 2.81 29.34; -5.91 1.46 27.94; -5.87 4.21 28.06; -0.07 2.78 26.68; -5.93 0.03 26.68; -0.08 -0.01 26.68; -5.96 4.12 25.27; -6.00 1.35 25.17; -0.07 -0.01 23.95; -5.93 2.77 23.94; -0.08 2.81 23.77; -5.87 1.48 22.38; -5.85 4.21 22.50; -0.07 2.77 21.22; -5.94 5.54 21.19; -0.08 0.03 21.21; -6.06 4.13 19.70; -6.10 1.34 19.56; -7.87 5.44 18.51; -5.88 2.76 18.39; -0.08 2.90 17.70; -5.64 4.14 16.89; -3.96 4.23 6.00; -5.26 3.32 8.30; -3.96 4.23 10.68; -5.27 3.33 13.11; -3.96 4.21 15.54; -6.56 5.15 6.00; -0.06 4.24 8.30; -6.57 5.15 10.70; -0.08 4.22 13.10; -6.59 5.27 15.41; -1.36 0.56 6.00; -2.66 5.16 8.30; -1.37 0.55 10.71; -2.67 5.13 13.13; -1.42 0.45 15.52; -3.96 1.48 6.00; -5.26 0.56 8.30; -3.97 1.48 10.69; -5.27 0.57 13.08; -3.98 1.52 15.34; -6.56 2.40 6.00; -0.06 1.48 8.30; -6.56 2.40 10.69; -0.06 1.47 13.17; -6.59 2.47 15.65; -1.36 3.31 6.00; -2.66 2.40 8.30; -1.36 3.31 10.70; -2.65 2.37 13.09; -1.34 3.21 15.57"}, "notes_on_the_results": {"warnings": ["In the film's middle, bonds have changed by 0.07 Å rms and the spacing by −0.1%. So it is no longer quite the named crystal."]}, "run_times": ["structure search with the learned potential PET-MAD and D3 (110 atoms): 175 s on 16 vCPUs (Intel Xeon).", "r²SCAN+rVV10 relaxation of the stack in our DFT code (110 atoms): 736 s on 16 vCPUs (AMD EPYC).", "r²SCAN+rVV10 gating of the stack with frozen ions in our DFT code, 2 runs (110 atoms): 918 to 1,055 s each on 16 vCPUs (AMD EPYC).", "r²SCAN+rVV10 dielectric response of the bulk crystal in our DFT code (5 atoms): 20 s on 16 vCPUs (AMD EPYC)."]}